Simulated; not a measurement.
{"formula": "Cu3Ti8S16", "space_group": "C2/m", "property": "Bader charges", "method": {"name": "r²SCAN, with Bader's analysis of the density", "program": "our DFT code", "known_error": "In our tests on over 100 crystals, our DFT code's and VASP's mean charges of an element differed by 0.01 e in the median, and by about 0.3 e at most, in perchlorates, where our DFT code's match a calculation with all the electrons."}, "notes": ["A Bader charge is not an oxidation state: in a salt it's usually smaller, and in an alloy it also counts how the atoms share the space.", "Our own script averages the atoms' charges, and gives any maximum of the density on a bond between two like atoms of a non-metal or metalloid to those atoms.", "Electrons between the atoms, as in an electride, count as an atom's unless the density has a maximum there."], "structure": {"cell": {"a": 11.694, "b": 13.673, "c": 5.909, "beta": 90.24}, "sites": [["Cu", "2a", 0, 0, 0], ["Cu", "4h", 0, 0.366, 0.5], ["Ti", "4e", 0.25, 0.25, 0], ["Ti", "4i", 0.2549, 0, 0.0043], ["Ti", "8j", 0.2467, 0.1251, 0.4996], ["S", "4i", 0.1265, 0, 0.3327], ["S", "4i", 0.3743, 0, 0.6672], ["S", "8j", 0.1285, 0.1242, 0.8346], ["S", "8j", 0.1275, 0.2498, 0.3315], ["S", "8j", 0.1265, 0.3737, 0.831]], "relaxed_in": "r²SCAN", "starting_structure": "a calculated one from the Materials Project"}, "values": {"mean_charges_e": {"Cu": 0.68, "Ti": 1.79, "S": -1.02}, "mean_basin_volumes_Å3": {"Cu": 11.0, "Ti": 8.9, "S": 23.0}}, "ground_state": {"method": "r²SCAN", "program": "our DFT code", "energy_above_hull_meV_per_atom": 39, "magnetic_order": "none"}, "run_times": {"this_property": ["Our DFT code, r²SCAN single point with Bader charges (27 atoms, 216 k-points): 59 s on 16 vCPUs (Intel Xeon)."]}}